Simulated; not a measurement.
{"formula": "Ag3VS4", "space_group": "C2/c", "property": "band gap", "method": {"name": "HSE06, without phonons or spin–orbit coupling, but for the values that name the coupling", "program": "dft", "known_error": "In our tests on nine compounds of Cu with an early transition metal, HSE06 was usually too wide, by 0.3 eV on average, and in two such oxides of Ag it was within 0.25."}, "notes": ["HSE06's band edges were sought on its k-mesh, at points where the ground state's bands lie at or near their edges, and where its own levels pointed to a narrower gap. So a place that symmetry doesn't fix is usually taken from those bands, and is only rough.", "Coordinates of k are in the reciprocal axes of the conventional cell."], "caution": "The crystal's structure or ground state is in some doubt; see the notes after the results.", "structure": {"cell": {"a": 12.321, "b": 5.743, "c": 11.607, "beta": 120.37}, "sites": [["Ag", "4a", 0, 0, 0], ["Ag", "8f", 0.2228, -0.2855, 0.357], ["V", "4e", 0, 0.3258, 0.25], ["S", "8f", 0.0884, 0.4718, 0.9284], ["S", "8f", 0.1368, 0.1026, 0.2327]], "relaxed_in": "r²SCAN", "starting_structure": "a calculated one from the Open Quantum Materials Database"}, "values": {"band_gap_eV": 1.23, "gap_type": "indirect", "valence_top_at": "near k = (0, 0.51, 0)", "conduction_bottom_at": "zone-boundary point k = (1, 0, 0)", "least_direct_gap_eV": 1.6, "least_direct_gap_at": "zone-boundary point k = (1, 0, 0)", "band_gap_with_spin_orbit_eV": 1.22}, "ground_state": {"method": "r²SCAN", "program": "dft", "energy_above_hull_meV_per_atom": 67, "band_gap_eV": 0.63, "magnetic_order": "none"}, "notes_on_the_results": {"notes": ["The gap with spin–orbit coupling is HSE06's, less the 0.01 eV that the coupling takes from the gap in r²SCAN on this structure.", "The remaining notes are on the crystal's structure and ground state.", "The crystal's relaxation moved far from the starting structure.", "The crystal lies 67 meV per atom above another structure of this formula, one from our own calculations in space group Pmn2_1."]}, "run_times": {"this_property": ["HSE06 single point with band energies (16 atoms, 60 k-points, bands at 4 k-points): 49 s on 32 vCPUs (Intel Xeon).", "r²SCAN+SOC single point with band energies (16 atoms, 48 k-points, with a search for the band edges over many further k-points): 19 s on 16 vCPUs (AMD EPYC).", "Together these used 31 vCPU-minutes.", "Of these, the runs added for a study of the band edges with spin–orbit coupling (methods run: r²SCAN+SOC) used 5.1 vCPU-minutes.", "A calculation may also rest on runs that weren't added for it."]}}